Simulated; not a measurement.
{"formula": "BaSrSn2Bi", "space_group": "Imm2", "property": "Bader charges", "method": {"name": "r²SCAN+rVV10, with Bader's analysis of the density", "program": "our DFT code", "known_error": "In our tests on over 100 crystals, our DFT code's and VASP's mean charges of an element differed by 0.01 e in the median, and by about 0.3 e at most, in perchlorates, where our DFT code's match a calculation with all the electrons."}, "notes": ["Sites are numbered by element in the order of the structure's list, and are given only where an element's atoms differ by 0.05 e or more.", "A Bader charge is not an oxidation state: in a salt it's usually smaller, and in an alloy it also counts how the atoms share the space.", "Our own script averages the atoms' charges, and gives any maximum of the density on a bond between two like atoms of a non-metal or metalloid to those atoms.", "Electrons between the atoms, as in an electride, count as an atom's unless the density has a maximum there.", "The values leave out spin–orbit coupling."], "values": {"mean_charges_e": {"Ba": 1.26, "Sr": 1.36, "Sn": -0.74, "Bi": -1.14}, "charges_of_unlike_sites_e": {"Sn1": -0.7, "Sn2": -0.78}, "mean_basin_volumes_Å3": {"Ba": 30.8, "Sr": 22.2, "Sn": 40.0, "Bi": 49.8}}, "structure": {"cell": {"a": 4.677, "b": 4.966, "c": 15.743}, "sites": [["Ba", "2a", 0, 0, 0], ["Sr", "2b", 0, 0.5, 0.2462], ["Sn", "2a", 0, 0, 0.407], ["Sn", "2b", 0, 0.5, 0.7987], ["Bi", "2a", 0, 0, 0.5914]], "relaxed_in": "r²SCAN+rVV10", "starting_structure": "a calculated one from the Alexandria database"}, "ground_state": {"method": "r²SCAN+rVV10", "program": "our DFT code", "energy_above_hull_meV_per_atom": 95, "magnetic_order": "none"}, "run_times": {"this_property": ["Our DFT code, r²SCAN+rVV10 single point with Bader charges (5 atoms, 480 k-points): 27 s on 4 vCPUs (AMD EPYC)."]}}